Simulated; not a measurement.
{"formula": "LiVO2", "space_group": "R-3m", "property": "relaxed structure and ground state", "method": {"name": "vdW-DF2", "program": "VASP 6.6.1", "in_general": "The crystal is relaxed with density functional theory in VASP, a plane-wave PAW code, using vdW-DF2, a nonlocal van der Waals functional, with spin. DFT starts from a learned potential's guess (PET-MAD or PET-OMat) where that lies near the starting structure, and from the starting structure too where the guess goes far. A few collinear magnetic orders are tried wherever a moment survives, and the relaxation keeps the starting symmetry unless such an order lowers it. All this is at 0 K, for perfectly ordered crystals, without zero-point energy, spin–orbit coupling or a Hubbard U. VASP gives the energies, forces and stresses, and our own optimiser moves the atoms and the cell, with the stress corrected for the finite cutoff.", "caveats": ["This functional's exchange is a GGA's, which makes a magnetic insulator's gap far too narrow, or closes it. In our test rev-vdW-DF2 gave NiCl₂ 1.0 eV, where HSE06 gave 4.2.", "The ground state's runs didn't search the filling of the open d or f shell, so a state of lower energy, perhaps with a gap, may have been missed."]}, "notes": ["This functional's exchange is a GGA's, which makes a magnetic insulator's gap far too narrow, or closes it. In our test rev-vdW-DF2 gave NiCl₂ 1.0 eV, where HSE06 gave 4.2."], "caution": "Some of these results are doubtful; see the notes after them.", "values": {"volume_Å3_per_atom": 9.33, "density_g_per_cm3": 4.0, "formation_energy_eV_per_atom": -2.55, "band_gap_eV": 0.06, "least_direct_gap_eV": 0.09, "magnetic_order": "antiferromagnetic", "net_spin_moment_μB_per_formula_unit": 0.0, "largest_atomic_spin_moment_μB": 1.34}, "structure": {"cell": {"a": 2.94, "c": 14.956}, "sites": [["Li", "3a", 0, 0, 0], ["V", "3b", 0, 0, 0.5], ["O", "6c", 0, 0, 0.2448]], "relaxed_in": "vdW-DF2", "starting_structure": "a calculated one from the Materials Project", "before_relaxation": {"space_group": "R-3m", "cell": {"a": 2.888, "c": 14.577}, "sites": [["Li", "3a", 0, 0, 0], ["V", "3b", 0, 0, 0.5], ["O", "6c", 0, 0, 0.2451]]}}, "notes_on_the_results": {"notes": ["Relaxed LiVO₂: space group R-3m, 4 atoms in the primitive cell, 9.33 Å³ per atom, 4.00 g/cm³", "Neighbours: Li has 6 O at 2.15 Å [LiO₆ octahedron, angles 86 to 94°]. V has 6 O at 2.06 Å [VO₆ octahedron]. O has 3 V at 2.06 Å and 3 Li at 2.15 Å. The shortest Li–Li distance is 2.94 Å, V–V 2.94 Å and Li–V 3.02 Å.", "Formation energy: −2.550 eV per atom, from bcc Li (space group Im-3m), bcc V (space group Im-3m) and O₂ molecules.", "Magnetism: undecided, since the states that were compared may fill their orbitals differently. The results here are for the one that ends lowest, which is antiferromagnetic, with no net moment. Spins are opposed in 2/3 of the V–V pairs at 2.94 Å. The moments within atomic spheres, whose radii are about 0.4 of each atom's shortest bond and so grow with it, are V ±1.34 μB.", "This is the lowest state found from 15 collinear starts. On the structure relaxed from parallel spins, rougher runs with fewer k-points give the states these energies in meV per V, by the share of V–V pairs that are opposed: 2/3 at 2.98 Å, 2/3 at 5.17 Å and half at 5.22 Å, −63; 2/3 at 2.98 Å, 2/3 at 5.17 Å and 1/3 at 5.22 Å, −61; 2/3 at 2.98 Å, 2/3 at 5.17 Å and 2/3 at 5.22 Å, −61; this order (2/3 at 2.98 Å, 1/3 at 5.17 Å and half at 5.22 Å), −56; parallel, 0. With each relaxed and with the full k-points, this state lies 90 meV per V below parallel spins. The order that is lowest in the list ends 4.4 meV per V above this one. The list leaves out further states, from −56 up.", "This order drops a symmetry axis through the V ions, whose partly filled d level can then take a filling of its orbitals that parallel spins may have missed. So its difference from parallel spins may not be a coupling of the spins and isn't counted as one, and the order is in doubt.", "This order strains the crystal by up to 1.4% and shifts atoms by up to 0.06 Å, which is averaged out in the structure above. Before that averaging, V has 6 O (2 at 2.02, 2 at 2.06 and 2 at 2.10 Å).", "Band gap (vdW-DF2): 0.06 eV, indirect. The least direct gap is 0.09 eV. That is in the zone of the magnetic cell, which is 4 times as large as the crystal's primitive cell and folds its bands."], "on_the_method": {"caveats": ["This order drops a symmetry axis through the V ions, whose partly filled d level can then take a filling of its orbitals that parallel spins may have missed. So its difference from parallel spins may not be a coupling of the spins and isn't counted as one, and the order is in doubt."]}}, "run_times": {"this_calculation": ["VASP, vdW-DF2 single point, 17 runs: from 18 s (4 atoms, 108 k-points, spin-polarised, light settings) to 6.5 min (8 atoms, 1,568 k-points, spin-polarised) on 16 vCPUs, summing to 19 min.", "VASP, vdW-DF2 single point, 9 runs (16 atoms, spin-polarised): from 1.9 min (108 k-points, light settings) to 21 min (784 k-points) on 32 vCPUs, summing to 57 min.", "The learned potential PET-OMat, finite-difference Hessian to precondition DFT's relaxation, 8 runs: from 11 s (4 atoms) to 15 s (16 atoms) on 4 vCPUs (AMD EPYC), summing to 1.7 min.", "VASP, vdW-DF2 relaxation, 4 runs (spin-polarised): from 2.1 min (4 atoms, 500 k-points, 4 steps) to 18 min (8 atoms, 1,568 k-points, 3 steps) on 16 vCPUs, summing to 30 min.", "VASP, vdW-DF2 relaxation, 4 runs (16 atoms, spin-polarised): from 7.5 min (64 k-points, 5 steps) to 76 min (784 k-points, 4 steps) on 32 vCPUs, summing to 2.1 h.", "VASP, vdW-DF2 single point with band energies (16 atoms, 784 k-points, bands at 508 k-points, spin-polarised): 42 min on 32 vCPUs (AMD EPYC).", "Together these used 135 vCPU-hours."]}}